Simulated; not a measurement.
{"formula": "Gd3MoO7", "space_group": "Pnma", "property": "dielectric response", "method": {"name": "r²SCAN+U (U = 2.7 eV on Mo) finite displacements for the vibrations and the Born charges, by forces and Berry phases, and HSE06 perturbation theory for the electronic permittivity, at 0 K, in its magnetic order", "program": "dft", "known_error": "In our tests of this method on magnetic insulators in which HSE06 gave a value, most of them with a U, the electronic permittivity was typically 5% from the measured one (12 crystals, whose mean errors reached 10%), and the static one typically 7% (15, many measured at room temperature, whose mean errors reached 21%), but no tested crystal had a moment on a 4d or 5d metal."}, "notes": ["Perturbation theory here doesn't take r²SCAN with spin, so the electronic permittivity is HSE06's, on the same structure.", "The indices and the reflectance, at normal incidence, hold well below the gap and above the vibrations, and the polarisability is by Clausius and Mossotti's relation. A single permittivity is a mean over directions, and the single index and the reflectance follow from the mean electronic permittivity. The principal indices are listed lowest first, and the birefringence is their spread.", "Tensors have x along a and y in the plane of a and b, and a Born tensor is that of the atom at its site's listed position, with a row for each direction of the field. An element's sites are numbered in the structure's order.", "The listed frequencies are harmonic, at Γ and transverse, with each degenerate set given once, and a negative one is imaginary. Stability away from Γ wasn't calculated.", "The remaining notes are on the crystal's structure and ground state.", "The gap in r²SCAN+U may be too narrow, but a U on Mo or W can also open a gap in a crystal that is really a metal.", "r²SCAN+U can choose the wrong magnetic order, or give one to a crystal that really has none."], "caution": "Some of these results are doubtful; see the notes after them.", "structure": {"cell": {"a": 7.396, "b": 10.666, "c": 7.543}, "sites": [["Gd", "4c", 0.017, 0.25, 0.2], ["Gd", "8d", 0.2466, 0.5256, 0.0417], ["Mo", "4c", 0.4959, 0.25, 0.7548], ["O", "4c", 0.2449, 0.25, 0.6505], ["O", "8d", 0.0398, 0.1262, 0.9498], ["O", "8d", 0.0454, 0.6086, 0.3952], ["O", "8d", 0.2396, 0.6164, 0.7684]], "relaxed_in": "r²SCAN+U (U = 2.7 eV on Mo)", "starting_structure": "a calculated one from the Alexandria database"}, "values": {"static_permittivity": null, "electronic_permittivity": 4.52, "ionic_permittivity": null, "refractive_index": 2.12, "principal_refractive_indices": [2.086, 2.115, 2.173], "birefringence": 0.087, "reflectance_below_the_gap": 0.13, "electronic_polarisability_Å3_per_formula_unit": 19.2, "static_permittivity_tensor": null, "electronic_permittivity_tensor": [[4.47, 0, 0], [0, 4.72, 0], [0, 0, 4.35]], "born_charges_e": [{"site": "Gd1", "mean": 3.87, "tensor": [[4.14, 0, 0.28], [0, 3.77, 0], [0.13, 0, 3.7]]}, {"site": "Gd2", "mean": 4.17, "tensor": [[3.77, 0.05, -0.08], [0, 4.67, 0.12], [0.13, 0.12, 4.07]]}, {"site": "Mo", "mean": 6.4, "tensor": [[6.37, 0, 1.25], [0, 7.04, 0], [0.09, 0, 5.8]]}, {"site": "O1", "mean": -2.74, "tensor": [[-4.75, 0, 0.14], [0, -2.11, 0], [0.05, 0, -1.37]]}, {"site": "O2", "mean": -2.59, "tensor": [[-2.18, 0.45, -0.26], [0.24, -2.71, 0.56], [-0.23, 0.76, -2.87]]}, {"site": "O3", "mean": -2.66, "tensor": [[-2.09, 0.55, -0.23], [0.36, -3.54, 1.66], [-0.14, 1.55, -2.35]]}, {"site": "O4", "mean": -2.69, "tensor": [[-2.38, 0.01, 0.33], [0.05, -2.76, 0.09], [0.44, -0.15, -2.92]]}], "infrared_active_frequencies_cm-1": [80, 91, 93, 98, 98, 111, 112, 134, 148, 158, 170, 170, 173, 183, 192, 219, 244, 262, 262, 270, 276, 278, 299, 311, 315, 317, 328, 351, 358, 375, 383, 409, 411, 412, 445, 453, 475, 478, 488, 529, 532, 544, 556, 582, 615, 634, 757, 807], "permittivity_that_each_adds": null, "other_optical_frequencies_cm-1": [-50, 77, 80, 82, 83, 90, 95, 97, 97, 102, 103, 104, 112, 115, 122, 126, 128, 133, 137, 142, 142, 145, 152, 164, 169, 177, 185, 187, 202, 211, 212, 232, 245, 252, 263, 266, 272, 272, 280, 286, 290, 308, 311, 315, 321, 326, 328, 332, 332, 342, 348, 360, 365, 373, 376, 382, 394, 397, 404, 410, 423, 427, 432, 433, 450, 457, 460, 490, 505, 522, 527, 541, 546, 573, 606, 617, 649, 684, 715, 759, 816], "highest_polar_longitudinal_frequency_cm-1": 814}, "ground_state": {"method": "r²SCAN+U", "program": "dft", "energy_above_hull_meV_per_atom": 3, "magnetic_order": "ferrimagnetic"}, "notes_on_the_results": {"notes": ["The static permittivity is too unsure to count as a result. A vibration at Γ is imaginary, at 50i cm⁻¹, so in r²SCAN+U the crystal would distort, unless zero-point motion or heat holds it. The ions' response holds only at a minimum. Moving the atoms along the vibration at 50i cm⁻¹ would lower the space group to P2_12_12_1. As calculated, the static permittivity would be 18.7 along a, 45.1 along b and 18.7 along c, with a mean of 27.5.", "The lowest optical vibration's kinetic energy is 59% O and 41% Gd, and the highest one's 99% O.", "By site, the lowest vibration's kinetic energy is 41% Gd2, 33% O3 and 18% O2.", "Where the gap without exact exchange is narrow or closed, as it is here, HSE06's electronic permittivity can be far off.", "The structure's symmetry forbids piezoelectricity.", "For comparison, the crystal was relaxed again and calculated wholly in PBEsol, with a U of 4.38 eV on Mo. Its volume there is 2.0% smaller. Its gap on the k-mesh is then 1.31 eV. That gives a mean electronic permittivity of 5.42 and a static one of 25.6, with the lowest vibration at 11 cm⁻¹. That relaxation, and any run in PBEsol with phonons or Berry phases, count in this record's times, but not in its values."]}, "run_times": {"this_property": ["r²SCAN+U finite-difference Γ-point phonons with their ground state (44 atoms, 36 k-points, spin-polarised): 71 min on 16 vCPUs (Intel Xeon).", "r²SCAN+U single point with Berry-phase polarisation, 37 runs (44 atoms, 100 k-points, spin-polarised): 76 s to 14 min each on 16 vCPUs, summing to 3.7 h.", "HSE06 single point (44 atoms, 18 k-points, spin-polarised): 39 min on 16 vCPUs (Intel Xeon).", "HSE06 DFPT permittivity and Born charges with their ground state (44 atoms, 18 k-points, further k-points of its own for the field's response, spin-polarised): 46 min on 32 vCPUs (Intel Xeon).", "PBEsol+U single point, 3 runs (44 atoms, spin-polarised): from 22 s (3×3×3 k-mesh) to 46 s (72 k-points) on 16 vCPUs (Intel Xeon), summing to 1.7 min.", "PBEsol+U search for the lowest filling of the orbitals (44 atoms, 4 k-points, spin-polarised, light settings): 5.9 min on 16 vCPUs (Intel Xeon).", "PBEsol+U relaxation (44 atoms, 3×3×3 k-mesh, spin-polarised, 7 steps): 69 s on 16 vCPUs (Intel Xeon).", "PBEsol+U single point with band energies, 3 runs (44 atoms, 72 k-points, spin-polarised): from 53 s (bands at 29 k-points) to 99 s (bands at 43 k-points) on 16 vCPUs (Intel Xeon), summing to 3.5 min.", "PBEsol+U DFPT Γ-point phonons, permittivity and Born charges with their ground state (44 atoms, 36 k-points, further k-points of its own for the field's response, spin-polarised): 15 min on 16 vCPUs (Intel Xeon).", "Together these used 121 vCPU-hours."]}}